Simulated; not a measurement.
{"step": "CCHCHCHCCHCHC* → CHCHCHC* + CCHCHC*", "covered_by": "I*, 3 in the cell, or 3.0 a nm²", "face": "Rh(111)", "about": "Part of a network of reactions for the thermal atomic layer deposition of Rh on itself. The slab was cut from the crystal at rev-vdW-DF2's lattice (a = 3.811 Å), and is 6.6 Å thick, with its lowest 50% of atoms held. In rev-vdW-DF2's tests of this slab with Cl, CO and an adatom, a finer k-mesh than the energies' moved an energy of adsorption by up to 0.01 eV (0.6%), a wider cell (where the site was the same) by 0.04 eV (2.1%), and more held layers by 0.06 eV (3.0%), where the percentages are of those energies' mean size. The clean slab has no moment in rev-vdW-DF2, but r²SCAN+rVV10 has a magnetic state that is 3 meV an atom lower, which isn't used.", "method": "Plane-wave PAW DFT in our DFT code. rev-vdW-DF2 made the structures and vibrations, from starts that learned potentials proposed, and r²SCAN+rVV10, optB88-vdW and RPBE are single points on those structures. optB88-vdW is close kin to rev-vdW-DF2, so their agreement shows little. RPBE has no dispersion, so it binds large fragments too weakly, to the slab and to each other. A star marks what is adsorbed. Energies are electronic, with no zero-point energy unless they say so. PET-MAD ran with D3 dispersion. The slab is Rh64, with its lowest 32 atoms held, in a cell of 1.01 nm² by 25 Å, with a dipole correction. Its k-mesh is 2×2 shifted for structures and 3×3 shifted for energies, which are extrapolated from a Gaussian smearing of 0.2 eV. Each energy had a search for lower electronic states. rev-vdW-DF2's also tested for a magnet, and the other methods have spin only where it found one. In a bond or a structure the slab's atoms are marked (s) and the layer's (l), and z is from the slab's highest atom under the layer alone. Atoms count as bonded within 1.22 times the sum of their covalent radii plus 0.1 Å, and hollows of different stacking aren't told apart. Wavenumbers are with the slab held still, so by the reduced mass the stretch of a bond to one of its atoms is too low, by up to about half where that atom is much the lighter. The layer is held still too, so the stretch of a heavy atom's bond to one of its light atoms can be several times too low. The layer's copies are spectators, and whatever the equation names is added to them. Every structure has that same count, which stay whole on the slab but are arranged anew, and its energy is taken against the layer alone, as its own search arranged it, which needn't be the lowest way. What is added can squeeze the spectators into the rest of a small cell, which can cost more than on a wide face at this coverage. Only a metal atom that is added, bare or in a complex, may bond to spectators, and not if one of its ligands is their like. Any other bond to one counts as another species, and so as another step. Whether such a layer would form, or last at a process's temperature, isn't tested here. Each reactant and product is at its lowest found, in a cell of its own with the whole layer.", "the_layer_alone_in_rev-vdW-DF2": {"copies_by_their_bonds": {"I to 3 Rh": 3}}, "search": "The learned potential PET-MAD began 18 scans and 40 guesses with the bonds half made, tried tops in 64 further arrangements of the spectators, and refined the lowest. DFT tried 3 of its lowest paths, and a lower one may exist. Moves between sites, of the spectators too, are taken to be faster than the step.", "known_errors": ["Against 15 barriers of small molecules on Ru, Rh, Ir and NiAl, derived from measurements (three are those of functionals that match molecular beams, one of them RPBE), the mean absolute error was 0.41 eV (46% of the mean size) in rev-vdW-DF2, 0.50 (55%) in r²SCAN+rVV10, 0.35 (39%) in optB88-vdW and 0.16 (18%) in RPBE. On average rev-vdW-DF2 put the 7 from the gas 0.56 eV (77%) too low, the 5 splittings on the surface 0.29 eV (31%) too low and the 3 recombinations 0.28 eV (22%) too high. In rev-vdW-DF2, 29 differences between them of over 0.2 eV (0.87 on average) were 58% off, and 86% had the right sign. So rev-vdW-DF2 missed our pass mark (0.2 eV and 25%, with differences under 50% off and 85% right in sign). RPBE met it. Trends between faces are barely tested. No measured case had a halogen, a precursor or a large ligand, or was on Mo or a silicide.", "That check is of clean faces. Among spectators only two values were checked, water's binding among O on Ru and CO's barrier to burning among O on Rh (with 0.44 of a layer, against the measured 0.5), and the mean absolute error was 0.18 eV (20% of the mean size) in rev-vdW-DF2, 0.33 (37%) in r²SCAN+rVV10, 0.18 (21%) in optB88-vdW and 0.27 (30%) in RPBE. These are too few for a pass.", "A lower arrangement may exist. A fragment that is no step's reactant has seldom had such a start.", "Of 161 random states and tops on covered faces, a search twice as long from another seed found one lower by over 0.1 eV for 29 (18%), by 1.12 eV at most, and only a higher one for 25. It found one for 1 of the 2 that had none.", "In 14 random cases with no spin in the narrower cells, VASP's r²SCAN+rVV10 gave the saddles' heights over their two ends within 0.008 eV of this program's on average (1.0% of their mean size), and 0.04 eV at worst."], "outcome": "The top is a saddle that was converged on DFT's forces, with a negative curvature along its mode. DFT relaxations from its two sides gave the structures before and after it. Those could stop at 0.05 eV/Å, so either may be a shelf and no true minimum.", "top_above_the_reactants_eV": {"covered": {"rev-vdW-DF2": 1.15, "r²SCAN+rVV10": 1.26, "optB88-vdW": 1.06, "RPBE": 0.92, "range": "0.34 eV, 31% of their mean size (0.20 eV without RPBE)"}, "clean": {"rev-vdW-DF2": 1.37, "r²SCAN+rVV10": 1.45, "optB88-vdW": 1.34, "RPBE": 1.23}}, "top_above_the_products_eV": {"covered": {"rev-vdW-DF2": 1.32, "r²SCAN+rVV10": 1.55, "optB88-vdW": 1.17, "RPBE": 1.3, "range": "0.38 eV, 28% of their mean size (0.38 eV without RPBE)"}, "clean": {"rev-vdW-DF2": 1.11, "r²SCAN+rVV10": 1.25, "optB88-vdW": 0.99, "RPBE": 0.99}}, "reaction_energy_eV": {"covered": {"rev-vdW-DF2": -0.17, "r²SCAN+rVV10": -0.28, "optB88-vdW": -0.11, "RPBE": -0.38, "range": "0.27 eV, 115% of their mean size (0.17 eV without RPBE)", "signs": "agree"}, "clean": {"rev-vdW-DF2": 0.26, "r²SCAN+rVV10": 0.2, "optB88-vdW": 0.35, "RPBE": 0.24}}, "rise_of_the_top_from_the_clean_face_eV": {"rev-vdW-DF2": 0.6, "r²SCAN+rVV10": 0.69, "optB88-vdW": 0.5, "RPBE": 0.82, "range": "0.32 eV, 49% of their mean size (0.19 eV without RPBE)", "signs": "agree"}, "rates": {"about": "By transition-state theory, at kT/h over the highest in free energy of the top and the two sides, with no tunnelling, diffusion or count of equivalent paths. Where two fragments meet, a constant is per site, and is to be multiplied by both coverages. The adsorbate's atoms vibrate harmonically on a rigid slab, with imaginary modes and those under 50 cm⁻¹ raised to that, which understates the entropy of what is loosely bound. They leave out the layer's own vibrations and the entropy of its arrangements.", "°C": [200, 300, 400], "forward": {"rev-vdW-DF2_zero_point_change_to_the_top_eV": -0.08, "rev-vdW-DF2_prefactor_over_the_top_at_300_°C_per_s": "2.4e+13", "log10_rate_constant_per_s": {"rev-vdW-DF2": [1.9, 3.9, 5.4], "r²SCAN+rVV10": [0.6, 2.9, 4.6], "optB88-vdW": [2.8, 4.8, 6.1], "RPBE": [4.3, 6.0, 7.2], "range": [3.7, 3.1, 2.6], "range_without_RPBE": [2.2, 1.9, 1.5]}}, "backward": {"rev-vdW-DF2_zero_point_change_to_the_top_eV": 0.03, "rev-vdW-DF2_prefactor_over_the_top_at_300_°C_per_s": "9.7e+12", "log10_rate_constant_per_s": {"rev-vdW-DF2": [-1.5, 1.1, 2.8], "r²SCAN+rVV10": [-3.9, -0.9, 1.2], "optB88-vdW": [0.2, 2.4, 4.0], "RPBE": [-1.3, 1.3, 3.0], "range": [4.1, 3.3, 2.8], "range_without_RPBE": [4.1, 3.3, 2.8]}}}, "in_rev-vdW-DF2": {"apart": {"CCHCHCHCCHCHC*": "C to 3 Rh (×2); C to 1 Rh (×5); C to 2 Rh", "CHCHCHC*": "C to 3 Rh (×2); C to 1 Rh (×2)", "CCHCHC*": "C to 3 Rh (×2); C to 1 Rh (×2)"}, "along_the_path": {"before": {"eV_against_the_top_on_the_structures_mesh": -1.09, "parting_C6–C7_Å": 1.47, "bonded": "C to 3 Rh (×2); C to 2 Rh; C to 1 Rh (×2)"}, "top": {"eV_against_the_top_on_the_structures_mesh": 0.0, "parting_C6–C7_Å": 2.06, "bonded": "C to 3 Rh (×3); C to 1 Rh (×2)"}, "after": {"eV_against_the_top_on_the_structures_mesh": -0.35, "parting_C6–C7_Å": 2.81, "bonded": "C to 3 Rh (×3); C to 2 Rh; C to 1 Rh (×2)"}}, "at_the_top": {"bonds_to_the_slab_Å": {"C1–Rh(s)": [1.95, 1.98, 2.0], "C6–Rh(s)": [2.02, 2.05, 2.06], "C7–Rh(s)": [2.02], "C11–Rh(s)": [2.31], "C13–Rh(s)": [1.95, 1.98, 2.02]}, "own_bonds_Å": {"C1–C2": 1.43, "C2–C4": 1.38, "C4–C6": 1.45, "C7–C9": 1.37, "C9–C11": 1.44, "C11–C13": 1.42}, "bader_charge_e": -0.9, "bader_charges_e": {"C1": -0.31, "C2": -0.01, "C4": 0.01, "C6": -0.29, "C7": -0.13, "C9": -0.01, "C11": -0.06, "C13": -0.33}, "work_function_eV": {"the_layer_alone": 4.59, "with_it": 4.14}, "wavenumbers_cm-1": "219i 139 192 198 272 306 322 354 394 420 448 460 489 518 563 575 688 699 756 758 843 865 890 971 1055 1102 1109 1128 1178 1248 1327 1348 1396 1452 2999 3020 3030 3063 3088", "to_the_nearest_spectators_Å": ["H12–I(l) 3.13", "C1–I(l) 3.45", "H8–I(l) 3.48"], "structure_Å": "C1 0.00 0.00 1.25; C2 -0.47 0.23 2.58; H3 0.19 0.51 3.40; C4 -1.85 0.19 2.69; H5 -2.37 0.44 3.61; C6 -2.55 -0.09 1.44; C7 -4.38 -0.64 2.21; H8 -4.29 -1.56 2.79; C9 -4.92 0.47 2.81; H10 -5.37 0.35 3.81; C11 -4.98 1.80 2.25; H12 -5.60 2.53 2.78; C13 -4.10 2.31 1.26; Rh(s) 0.04 1.54 -0.01; Rh(s) 1.38 -0.83 0.14; Rh(s) -1.34 -0.83 0.01; Rh(s) -4.02 -0.85 0.23; Rh(s) -2.68 1.50 0.14; Rh(s) -5.45 1.50 0.01; Rh(s) -4.01 3.85 0.06; I(l) -6.68 5.40 2.18; I(l) 2.80 -1.75 2.25; I(l) -5.36 -4.82 2.20"}}, "run_times": ["a search for a fragment's layers with the learned potential PET-MAD (74 atoms): 710 s on 16 vCPUs (AMD EPYC).", "anneals by molecular dynamics, and relaxations with a learned potential, and not DFT (67 atoms): 91 s on one shared H100.", "relaxations with a learned potential, and not DFT (67 atoms): 1 s on one shared H100.", "rev-vdW-DF2 relaxation of a slab in our DFT code, 5 runs (67 atoms): 32 to 90 s each on 16 vCPUs (AMD EPYC, Intel Xeon).", "rev-vdW-DF2 single point on a slab in our DFT code, with a search for lower electronic states, 4 runs (67 to 80 atoms): 77 to 321 s each on 16 vCPUs (AMD EPYC, Intel Xeon).", "a search for a fragment's poses with the learned potential PET-MAD (77 atoms): 469 s on 16 vCPUs (AMD EPYC).", "a search for a step's saddles with the learned potential PET-MAD, 2 runs (77 to 80 atoms): 455 to 581 s each on 16 vCPUs (AMD EPYC).", "a search for a fragment's poses among spectators with the learned potential PET-MAD (80 atoms): 501 s on 16 vCPUs (AMD EPYC).", "rev-vdW-DF2 search for a saddle and its ends in our DFT code, with the learned potential PET-MAD choosing the steps (80 atoms): 693 s on 16 vCPUs (AMD EPYC).", "r²SCAN+rVV10 single point on a slab in our DFT code, with a search for lower electronic states, 2 runs (67 to 80 atoms): 265 to 422 s each on 16 vCPUs (Intel Xeon).", "optB88-vdW single point on a slab in our DFT code, with a search for lower electronic states, 2 runs (67 to 80 atoms): 42 to 107 s each on 16 vCPUs (AMD EPYC, Intel Xeon).", "RPBE single point on a slab in our DFT code, with a search for lower electronic states, 2 runs (67 to 80 atoms): 52 to 115 s each on 16 vCPUs (AMD EPYC, Intel Xeon).", "rev-vdW-DF2 force constants of an adsorbate by finite differences in our DFT code, 3 runs (80 atoms): 398 to 721 s each on 16 vCPUs (AMD EPYC, Intel Xeon)."]}